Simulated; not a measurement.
{"formula": "ZnBeS2", "space_group": "I-42d", "property": "Seebeck coefficient against doping and temperature", "of": {"carriers": "holes"}, "method": {"name": "Boltzmann equation at a constant relaxation time, on HSE06's bands with spin–orbit coupling, as our own script fitted them to its levels and r²SCAN's", "program": "The DFT code and BoltzTraP2 26.3.1"}, "notes": ["BoltzTraP2 interpolated the bands from 196 k-points that symmetry leaves distinct, and misses further points near the edges by about 2 meV.", "Each mass is that of one parabolic band with as many holes and the same conductivity or Seebeck coefficient.", "The values without an axis are for grains of all orientations side by side.", "While one sign of carrier conducts, the coefficient depends on how the relaxation time changes with energy, and not on its length. The second set of values has scattering in proportion to the density of states, which in doped crystals missed measurements by more, nearly always falling short, and sometimes had the wrong sign.", "Doping only moves the Fermi level in the static crystal's bands, which is crude at 10²¹ per cm³. Phonon drag and polarons are left out, and whether the crystal can be so doped or so heated isn't calculated.", "The remaining notes are on the crystal's structure and ground state.", "The gap in r²SCAN is typically 20 to 30% too narrow, by our tests."], "caution": "Some of these results are doubtful; see the notes after them.", "structure": {"cell": {"a": 5.152, "c": 10.127}, "sites": [["Zn", "4a", 0, 0, 0], ["Be", "4b", 0, 0, 0.5], ["S", "8d", 0.284, 0.25, 0.125]], "relaxed_in": "r²SCAN", "starting_structure": "a calculated one from the Alexandria database"}, "values": {"net_doping_per_cm3": [1e+18, 1e+19, 1e+20, 1e+21], "seebeck_coefficient_microvolt_per_K": {"300 K": [560, 365, 190, 68], "600 K": [678, 480, 288, 123], "900 K": [739, 541, 345, 165]}, "seebeck_coefficient_with_scattering_by_density_of_states_microvolt_per_K": {"300 K": [460, 269, 116, 42], "600 K": [591, 395, 211, 79], "900 K": [662, 464, 272, 111]}, "seebeck_coefficient_by_axis_microvolt_per_K": {"a": {"300 K": [561, 365, 189, 68], "600 K": [678, 480, 288, 123], "900 K": [738, 540, 345, 164]}, "c": {"300 K": [560, 365, 191, 68], "600 K": [678, 481, 288, 123], "900 K": [740, 542, 346, 166]}}, "conductivity_over_relaxation_time_1e18_per_ohm_m_s": {"300 K": [0.035, 0.34, 3.4, 33], "600 K": [0.033, 0.33, 3.3, 33], "900 K": [0.033, 0.33, 3.2, 32]}, "conductivity_over_relaxation_time_by_axis_1e18_per_ohm_m_s": {"a": {"300 K": [0.034, 0.34, 3.3, 33], "600 K": [0.033, 0.33, 3.3, 32], "900 K": [0.032, 0.32, 3.2, 31]}, "c": {"300 K": [0.035, 0.35, 3.4, 34], "600 K": [0.034, 0.34, 3.4, 33], "900 K": [0.033, 0.33, 3.3, 33]}}, "fermi_level_below_the_valence_band_top_eV": {"300 K": [-0.09, -0.03, 0.04, 0.19], "600 K": [-0.25, -0.13, -0.01, 0.18], "900 K": [-0.44, -0.26, -0.08, 0.15]}, "conductivity_mass_in_electron_masses": {"300 K": [0.82, 0.82, 0.83, 0.85], "600 K": [0.84, 0.84, 0.85, 0.87], "900 K": [0.87, 0.87, 0.87, 0.89]}, "seebeck_mass_in_electron_masses": {"300 K": [1.7, 1.7, 1.9, 2.3], "600 K": [2.1, 2.1, 2.1, 2.3], "900 K": [2.2, 2.2, 2.3, 2.3]}, "highest_power_factor_over_relaxation_time_1e10_W_per_m_K2_s": {"300 K": 16, "600 K": 49, "900 K": 86}, "doping_at_that_power_factor_per_cm3": {"300 K": 5e+20, "600 K": 1e+21, "900 K": 1e+21}, "seebeck_coefficient_at_that_power_factor_microvolt_per_K": {"300 K": 96, "600 K": 123, "900 K": 165}, "with_a_coefficient_of_at_least_100_microvolt_per_K": {"highest_power_factor_over_relaxation_time_1e10_W_per_m_K2_s": {"300 K": 16}, "doping_at_that_power_factor_per_cm3": {"300 K": 5e+20}, "seebeck_coefficient_at_that_power_factor_microvolt_per_K": {"300 K": 101}}, "gap_of_these_bands_eV": 4.12}, "ground_state": {"method": "r²SCAN", "program": "dft", "energy_above_hull_meV_per_atom": 13, "magnetic_order": "none"}, "notes_on_the_results": {"notes": ["The bands are r²SCAN's, corrected by a fit to HSE06's own levels at 48 k-points. Near the edges the fit misses a point that is left out of it by about 4 meV, on average.", "The bands have a gap of 4.12 eV, against a gap of 3.55 eV in r²SCAN with spin–orbit coupling.", "Within 0.3 eV of their top, the valence bands have maxima at Γ (one valley), at Γ (one valley, 0.02 eV lower) and at Γ (one valley, 0.10 eV lower).", "The highest power factor is sought among the dopings of 10¹⁷ to 10²¹ per cm³ that give the coefficient the carriers' own sign, and leave the Fermi level within 0.5 eV of the gap. At 600 and 900 K it is still rising at one of those limits. At 300 K its coefficient is under 100 μV/K in size, so the carriers' own conduction of heat would leave a poor thermoelectric."], "on_the_method": {"known_error": "In our only tests with gaps over 1 eV in r²SCAN, on three oxides and TiCoSb, whose gaps reach 2.2 eV, it fell short of all 14 measured coefficients, typically by a third."}}, "run_times": {"this_property": ["r²SCAN+SOC single point with band energies, 3 runs (8 atoms, 75 k-points): from 10 s (bands at 38 k-points) to 20 s (bands at 86 k-points) on 16 vCPUs (AMD EPYC), summing to 49 s.", "r²SCAN+SOC single point with band energies, 2 runs (8 atoms, 75 k-points): 13 s (bands at 6 k-points) and 14 s (bands at 12 k-points) on 4 vCPUs (AMD EPYC).", "Gaussian-process model of a hybrid's correction to the bands, 3 runs: 1 to 2 s each on 4 vCPUs (AMD EPYC), summing to 5 s.", "HSE06+SOC single point with band energies, 2 runs (8 atoms, 75 k-points, light settings): 2.0 min (bands at 20 k-points) and 2.9 min (bands at 16 k-points) on 16 vCPUs.", "BoltzTraP2, band interpolation and Boltzmann transport (8 atoms, 16 bands, 196 irreducible k-points): 9 s on 4 vCPUs (AMD EPYC).", "BoltzTraP2, band interpolation and search for valleys (8 atoms, 16 bands, 196 irreducible k-points): 5 s on 4 vCPUs (AMD EPYC).", "Together these used 94 vCPU-minutes."]}}